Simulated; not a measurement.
{"formula": "Tl2BaTe2", "space_group": "R-3m", "property": "effective masses", "method": {"name": "r²SCAN+rVV10 without spin–orbit coupling or phonons, as the bare bands' conductivity masses, averaged over each edge's carriers at 300 K", "program": "The DFT code and BoltzTraP2 26.3.1", "known_error": "Without spin–orbit coupling, masses in compounds of Tl, Pb, Bi, Po or At can be far off, and in our tests on two lead chalcogenides were about four times the measured ones or more."}, "notes": ["A carrier's mass is the harmonic mean over directions.", "The distance to the next band is the least at one k-point, among the states within 0.1 eV of the edge.", "Spin–orbit coupling on its heavy atoms can change the masses markedly.", "Coordinates of k are in the reciprocal axes of the conventional cell.", "The remaining notes are on the crystal's structure and ground state.", "The gap in r²SCAN+rVV10 is typically 20 to 30% too narrow, by our tests.", "With spin–orbit coupling a gap in r²SCAN+rVV10 is usually too narrow, so it needn't be nearer the real one than the gap without."], "caution": "Some of these results are doubtful; see the notes after them.", "structure": {"cell": {"a": 4.854, "c": 28.055}, "sites": [["Tl", "6c", 0, 0, 0.2012], ["Ba", "3a", 0, 0, 0], ["Te", "6c", 0, 0, 0.4066]], "relaxed_in": "r²SCAN+rVV10", "starting_structure": "a calculated one from the Alexandria database"}, "values": {"electron_mass_mₑ": 0.41, "electron_masses_by_direction_mₑ": {"in the ab plane": 0.32, "along c": 0.95}, "electron_density_of_states_mass_mₑ": 1.7, "effective_density_of_conduction_states_at_300_K_per_cm3": 5.8e+19, "conduction_bottom_at": "zone-boundary point k = (0.5, 0, 0.5)", "distance_to_the_next_conduction_band_eV": 0.68, "hole_mass_mₑ": 0.35, "hole_masses_by_direction_mₑ": {"in the ab plane": 0.29, "along c": 0.64}, "hole_density_of_states_mass_mₑ": 0.35, "effective_density_of_valence_states_at_300_K_per_cm3": 5.2e+18, "valence_top_at": "Γ", "distance_to_the_next_valence_band_eV": 0.87}, "ground_state": {"method": "r²SCAN+rVV10", "program": "dft", "energy_above_hull_meV_per_atom": 19, "magnetic_order": "none"}, "notes_on_the_results": {"notes": ["With spin–orbit coupling the conduction bottom is at Γ, so the electrons' masses may differ from these."]}, "run_times": {"this_property": ["r²SCAN+rVV10 single point with band energies (5 atoms, 50 k-points, bands at 42 k-points): 6 s on 4 vCPUs (AMD EPYC).", "r²SCAN+rVV10 single point with band energies, 5 runs (5 atoms, 50 k-points): from 4 s (bands at 235 k-points) to 11 s (bands at 251 k-points) on 16 vCPUs, summing to 40 s.", "BoltzTraP2, band interpolation and Boltzmann transport (5 atoms, 3 bands, 749 irreducible k-points): 30 s on 4 vCPUs (Intel Xeon).", "Together these used 13 vCPU-minutes."]}}